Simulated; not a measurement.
{"formula": "Sr2Pd4BiAs3", "space_group": "P-4m2", "property": "Bader charges", "method": {"name": "r²SCAN, with Bader's analysis of the density", "program": "our DFT code", "known_error": "In our tests on over 100 crystals, our DFT code's and VASP's mean charges of an element differed by 0.01 e in the median, and by about 0.3 e at most, in perchlorates, where our DFT code's match a calculation with all the electrons."}, "notes": ["Sites are numbered by element in the order of the structure's list, and are given only where an element's atoms differ by 0.05 e or more.", "A Bader charge is not an oxidation state: in a salt it's usually smaller, and in an alloy it also counts how the atoms share the space.", "Our own script averages the atoms' charges, and gives any maximum of the density on a bond between two like atoms of a non-metal or metalloid to those atoms.", "Electrons between the atoms, as in an electride, count as an atom's unless the density has a maximum there.", "The values leave out spin–orbit coupling."], "values": {"mean_charges_e": {"Sr": 1.43, "Pd": -0.45, "Bi": 0.23, "As": -0.43}, "charges_of_unlike_sites_e": {"Pd1": -0.33, "Pd2": -0.33, "Pd3": -0.57}, "mean_basin_volumes_Å3": {"Sr": 18.8, "Pd": 21.0, "Bi": 25.2, "As": 22.1}}, "structure": {"cell": {"a": 4.478, "c": 10.61}, "sites": [["Sr", "2g", 0, 0.5, 0.2337], ["Pd", "1a", 0, 0, 0], ["Pd", "1b", 0.5, 0.5, 0], ["Pd", "2g", 0, 0.5, 0.6467], ["Bi", "1c", 0.5, 0.5, 0.5], ["As", "1d", 0, 0, 0.5], ["As", "2g", 0, 0.5, 0.8786]], "relaxed_in": "r²SCAN", "starting_structure": "a calculated one from the Alexandria database"}, "ground_state": {"method": "r²SCAN", "program": "our DFT code", "energy_above_hull_meV_per_atom": 66, "magnetic_order": "none"}, "run_times": {"this_property": ["Our DFT code, r²SCAN single point with Bader charges (10 atoms, 432 k-points): 54 s on 4 vCPUs (AMD EPYC)."]}}